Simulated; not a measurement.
{"formula": "MgCdSeS", "space_group": "R3m", "property": "Pockels effect", "method": {"name": "r²SCAN perturbation theory for χ⁽²⁾, the Raman tensors and the Born charges, and r²SCAN+rVV10 finite displacements for the vibrations at Γ, in a clamped cell at 0 K and at low optical frequency", "program": "The DFT code, with our own scripts for combining those by Veithen, Gonze and Ghosez's formula", "known_error": "In our tests on ten bulk crystals with gaps over 1.5 eV in r²SCAN, a main entry was typically 16% from the measured one and 0.6 to 1.3 times it, but three or four times off against films of AlN and GaN, and other entries were rougher."}, "notes": ["r is in Voigt's notation, with x along a and z along c. Symmetry gives the entries that aren't listed, and all change sign in the inverted crystal.", "Each largest value is over all polarisations of the light and directions of the field. The field's sense, which isn't given, is the one that makes r positive, and its parts' signs follow that.", "A field E changes the refractive index n by −n³rE/2.", "The remaining notes are on the crystal's structure and ground state.", "The gap in r²SCAN+rVV10 is typically 20 to 30% too narrow, by our tests."], "values": {"largest_r_pm_per_V": 1.97, "largest_n3r_pm_per_V": 21.9, "largest_n3r_over_the_permittivity_along_the_field_pm_per_V": 2.8, "of_the_largest_r": {"light_polarised": "at θ = 76° from z and φ = −30° from x", "field": "at θ = 69° from z and φ = −30° from x", "electrons_part_pm_per_V": 1.35, "ions_part_pm_per_V": 0.63, "clamped_permittivity_along_the_field": 7.82, "vibrations_that_give_most": [{"frequency_cm-1": 55, "part_pm_per_V": 0.41, "kinetic_energy": "42% on S, 34% on Mg and 17% on Cd"}, {"frequency_cm-1": 286, "part_pm_per_V": 0.23, "kinetic_energy": "80% on Mg and 12% on S"}, {"frequency_cm-1": 180, "part_pm_per_V": 0.12, "kinetic_energy": "62% on Se and 38% on Cd"}]}, "r_pm_per_V": {"r33": 1.78, "r22": -1.62, "r13": -0.87, "r51": -0.68}, "electrons_parts_pm_per_V": {"r33": 2.05, "r22": -1.22, "r13": -0.4, "r51": -0.41}, "ions_parts_pm_per_V": {"r33": -0.28, "r22": -0.39, "r13": -0.46, "r51": -0.27}, "refractive_indices_for_light_polarised": {"across c": 2.231, "along c": 2.2}}, "structure": {"cell": {"a": 4.15, "c": 20.441}, "sites": [["Mg", "3a", 0, 0, 0], ["Cd", "3a", 0, 0, 0.4907], ["Se", "3a", 0, 0, 0.8745], ["S", "3a", 0, 0, 0.3667]], "relaxed_in": "r²SCAN+rVV10", "starting_structure": "a calculated one from the Alexandria database"}, "ground_state": {"method": "r²SCAN+rVV10", "program": "dft", "energy_above_hull_meV_per_atom": 68, "magnetic_order": "none"}, "notes_on_the_results": {"notes": ["The electrons' response keeps r²SCAN's own gap, which is about 1.9 eV on its k-mesh, though a mesh can miss the band edges. The cell is clamped, as above its acoustic resonances, so the part that a piezoelectric strain adds is left out.", "The product n³r is largest for about the same light and field as r.", "The ratio of n³r to the clamped permittivity along the field is largest for about the same light and field as r."]}, "run_times": {"this_property": ["r²SCAN DFPT Raman tensors and χ⁽²⁾ with their ground state (4 atoms, 6×6×6 k-mesh, 12×12×12 k-mesh for the density and further k-points of its own for the field's response): 2.2 min on 16 vCPUs (AMD EPYC).", "r²SCAN+rVV10 finite-difference Γ-point phonons with their ground state (4 atoms, 196 k-points): 27 s on 16 vCPUs (AMD EPYC).", "r²SCAN DFPT permittivity and Born charges with their ground state (4 atoms, 196 k-points, further k-points of its own for the field's response): 42 s on 4 vCPUs (AMD EPYC).", "Together these used 45 vCPU-minutes."]}}